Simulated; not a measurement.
{"formula": "TaVO5", "space_group": "P2_1/c", "property": "orbital make-up of the electronic states", "method": {"name": "r²SCAN, with Löwdin's projections of the states", "program": "our DFT code", "known_error": "In our tests on 61 crystals, our DFT code and VASP agreed within 0.05 eV on a centre and 1 point on a share nine times in ten, but another choice of orbitals often changes a share by 10 to 60% of itself, and typically moves a centre by 0.1 eV, or by 0.3 for an early metal's d and 0.7 for a metal's p."}, "notes": ["Our DFT code projects the states on free atoms' orbitals, made orthogonal by Löwdin's method, and our own script averages over energy, so counts and shares are approximate.", "A shell's centre is the mean energy of the middle 80% of its filled states, over all its element's atoms, and its marks are the means around their 10% and 90% points. Its count includes its share of the bonds, so a formally empty shell has one too.", "What a shell has below the lowest energy that is counted, as in the 2s bands of N, O and F, is left out, so its count can be short.", "Energies are from the valence-band top, and states are counted down to −12 eV. A shell may have gaps between its marks, so its centre is a mean and needn't be a level. Weight in a distant band can pull a mark far out, and the centre too.", "The shares of the highest filled and the lowest empty state are means over any states that are degenerate with them. Those within 0.3 eV can differ, since a flatter band nearby can outweigh that state.", "The rest of the states lies in shells that aren't named, such as most elements' outer s, or in no orbital, as between the atoms. Most metals' empty p shells aren't projected on, so their neighbours' counts and shares take in part of that weight.", "These states are calculated without spin–orbit coupling, which would split Ta 5d.", "The remaining notes are on the crystal's structure and ground state.", "In our tests on thirteen oxides of pentavalent V, the gap in r²SCAN was from 13% narrower than the measured one to 30% wider, and more often wider."], "values": {"filled_shells": {"Ta 5d": {"electrons_per_atom": 2.2, "centre_eV": -3.71, "lower_mark_eV": -5.2, "upper_mark_eV": -1.9}, "V 3d": {"electrons_per_atom": 2.9, "centre_eV": -3.33, "lower_mark_eV": -4.9, "upper_mark_eV": -1.8}, "O 2p": {"electrons_per_atom": 4.8, "centre_eV": -2.31, "lower_mark_eV": -4.6, "upper_mark_eV": -0.5}}, "shares_within_0.3_eV_of_the_valence_band_top_percent": {"O 2p": 98, "V 3d": 1, "the rest": 1}, "shares_within_0.3_eV_of_the_conduction_band_bottom_percent": {"V 3d": 53, "Ta 5d": 35, "O 2p": 11, "the rest": 1}, "shares_of_the_highest_filled_state_percent": {"O 2p": 99, "the rest": 1}, "shares_of_the_lowest_empty_state_percent": {"V 3d": 55, "Ta 5d": 38, "O 2p": 7}}, "structure": {"cell": {"a": 13.778, "b": 5.53, "c": 13.901, "beta": 120.34}, "sites": [["Ta", "4e", 0.0587, 0.2472, 0.3578], ["Ta", "4e", 0.4413, 0.7486, 0.7991], ["V", "4e", 0.1544, 0.7406, 0.562], ["V", "4e", 0.3457, 0.2424, 0.9076], ["O", "4e", 0.0054, 0.5197, 0.2604], ["O", "4e", 0.0768, 0.7452, 0.1268], ["O", "4e", 0.1194, 0.5251, 0.9724], ["O", "4e", 0.128, 0.0237, 0.9925], ["O", "4e", 0.2045, 0.248, 0.3654], ["O", "4e", 0.2953, 0.7425, 0.1611], ["O", "4e", 0.3749, 0.522, 0.3669], ["O", "4e", 0.378, 0.0234, 0.3509], ["O", "4e", 0.423, 0.2371, 0.5499], ["O", "4e", 0.4971, 0.0192, 0.757]], "relaxed_in": "r²SCAN", "starting_structure": "a calculated one from the Materials Project"}, "ground_state": {"method": "r²SCAN", "program": "our DFT code", "energy_above_hull_meV_per_atom": 0, "magnetic_order": "none"}, "run_times": {"this_property": ["Our DFT code, r²SCAN single point with density of states (56 atoms, 45 k-points, 250-point k-mesh for the density of states): 4.3 min on 16 vCPUs (AMD EPYC)."]}}